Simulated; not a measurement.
{"formula": "LaIrPdSn2", "space_group": "P4/nmm", "property": "electric field gradients and quadrupole couplings", "method": {"name": "r²SCAN", "program": "our DFT code", "known_error": "These runs use's own PAW data, which differ from the ground state's."}, "notes": ["The gradients are for atoms at rest. Vzz is the tensor's principal value of largest size. A coupling is the size of eQVzz/h, for the isotope's tabulated quadrupole moment Q (Stone, IAEA, INDC(NDS)-0833, 2021). A site's number counts its element's sites in the structure's order.", "Spin–orbit coupling is left out, which can move the gradients at and beside Ir and Sn. In our tests it moved some heavy elements' by next to nothing, and Bi's in Bi₂Se₃ by over half."], "caution": "Some of these results are doubtful; see the notes after them.", "structure": {"origin_choice": 2, "cell": {"a": 4.465, "c": 11.129}, "sites": [["La", "2c", 0.25, 0.25, 0.2395], ["Ir", "2a", 0.75, 0.25, 0], ["Pd", "2c", 0.25, 0.25, 0.6372], ["Sn", "2b", 0.75, 0.25, 0.5], ["Sn", "2c", 0.25, 0.25, 0.8721]], "relaxed_in": "r²SCAN", "starting_structure": "a calculated one from the Open Quantum Materials Database"}, "values": {"sites": {"La": {"Vzz_1e21_V_per_m2": 1.61, "asymmetry": 0.0, "isotope": "139La", "quadrupole_coupling_size_MHz": 8.01, "highest_NQR_line_MHz": 1.72}, "Ir": {"Vzz_1e21_V_per_m2": -5.18, "asymmetry": 0.0, "Vzz_axis": "along c", "isotope": "191Ir", "quadrupole_coupling_size_MHz": 102, "highest_NQR_line_MHz": 51.1}, "Pd": {"Vzz_1e21_V_per_m2": -2.33, "asymmetry": 0.0, "isotope": "105Pd", "quadrupole_coupling_size_MHz": 37.1, "highest_NQR_line_MHz": 11.1}, "Sn1": {"Vzz_1e21_V_per_m2": -14.7, "asymmetry": 0.0}, "Sn2": {"Vzz_1e21_V_per_m2": -4.24, "asymmetry": 0.0}}}, "ground_state": {"method": "r²SCAN", "program": "our DFT code", "energy_above_hull_meV_per_atom": 29, "magnetic_order": "none"}, "notes_on_the_results": {"notes": ["By Löwdin's projections in our DFT code, Ir's d orbitals hold 8.15 electrons, and dxy + dx²−y² − (dxz + dyz)/2 − dz² is −0.16, with z along the axis of Vzz. These counts move charge from anions to cations, so they compare only between sites with like neighbours, and to about 0.03 electron. A positive imbalance makes Vzz more positive, but uneven p orbitals, which aren't counted, often outweigh it.", "The gradient at Pd is what is left of large parts that cancel. In our repeats of gradients over 0.3 × 10²¹ V/m² that passed our other checks, our DFT code's and VASP's sizes differed by over a quarter at 3 of 36 sites of Pd.", "The gradient at Ir is less sure than the known error says.", "At La, Pd, Sn1 and Sn2, a coarser mesh of k-points may change the gradient by up to a quarter, or by 0.04 × 10²¹ V/m² where it is small.", "The remaining notes are on the crystal's structure and ground state.", "The crystal lies 29 meV per atom above another structure of this formula, one from OQMD in space group P2_1/m."]}, "run_times": {"this_property": ["Our DFT code, r²SCAN single point with electric field gradients (10 atoms, 1,690 k-points): 3.0 min on 4 vCPUs (Intel Xeon).", "Our DFT code, r²SCAN single point with electric field gradients on a coarser k-mesh as a check (10 atoms, 784 k-points): 30 s on 4 vCPUs (Intel Xeon).", "Our DFT code, r²SCAN single point (10 atoms, 384 k-points): 46 s on 4 vCPUs (Intel Xeon).", "Together these used 17 vCPU-minutes."]}}